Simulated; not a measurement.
{"formula": "Sr2ZnN2", "space_group": "I4/mmm", "property": "self-trapping of a carrier as a small polaron", "of": {"carrier": "electron"}, "method": {"name": "r²SCAN supercell at one k-point, searched from several distortions in PBEsol, with the carrier's self-interaction avoided by taking its energy from an orbital of the distorted, neutral cell and its forces from a run with a twentieth of it", "program": "VASP 6.6.1, with our DFT code for the permittivities", "known_error": "In 34 cases in oxides and halides, of which only three were free holes, it agreed with measurement on whether a carrier traps itself."}, "notes": ["A starting distortion around a single atom was calculated for Sr and Zn, and for no other element.", "The remaining notes are on the crystal's structure and ground state.", "The gap in r²SCAN is typically 20 to 30% too narrow, by our tests."], "values": {"trapping_energy_eV": 0.0}, "structure": {"cell": {"a": 3.853, "c": 12.773}, "sites": [["Sr", "4e", 0, 0, 0.3415], ["Zn", "2a", 0, 0, 0], ["N", "4e", 0, 0, 0.1425]], "relaxed_in": "r²SCAN", "starting_structure": "a measured one from the Crystallography Open Database"}, "ground_state": {"method": "r²SCAN", "program": "our DFT code", "energy_above_hull_meV_per_atom": 0, "magnetic_order": "none"}, "notes_on_the_results": {"notes": ["The supercell has 60 atoms, and its images lie 10.9 Å apart. In that cell, at one mean-value k-point, away from Γ, VASP relaxed three starting distortions with PBEsol, in which none bound the electron, and then the likeliest of them with r²SCAN. In r²SCAN, at that k-point, the undistorted cell's lowest empty orbital is 45% on Sr, 29% on N and 26% on Zn, counting only what lies within spheres about the atoms, which would miss much of it if it is s-like.", "No self-trapped electron was found. From the likeliest starting structure it spread too far to count as localised in both functionals, even when the forces that it exerts on the atoms were artificially increased. So the trapping energy is given as 0. A large polaron, wider than the cell, isn't ruled out."]}, "run_times": {"this_property": ["Our DFT code, r²SCAN single point (5 atoms, 100 k-points): 5 s on 4 vCPUs (AMD EPYC).", "Our DFT code, r²SCAN DFPT Γ-point phonons, permittivity and Born charges with their ground state (5 atoms, 243 k-points, further k-points of its own for the field's response): 18 s on 16 vCPUs (AMD EPYC)."]}}